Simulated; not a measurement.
{"material": "amorphous Ge₂₆Se₆₉Te₅", "family": "selector and phase-change alloys", "design": {"base": "Se", "second": "Ge", "second_percent": 26, "third": "Te", "third_percent": 5, "fourth": null, "fourth_percent": 0}, "nominal_atomic_percent": {"Ge": 26.0, "Se": 69.0, "Te": 5.0}, "method": "One cell of this glass, which learned potentials quenched from the melt and DFT then relaxed. One cell's values scatter about the glass's. The melts were cooled under a load, which was chosen to bring six trial glasses near their measured densities. So fast a quench leaves more disorder than a real glass has, and the composition may really crystallise or unmix. VASP then calculated the cells in r²SCAN+rVV10 at one k-point, without spin. A cell counts as relaxed if no force is over 0.15 eV/Å. A learned potential proposes how the ions follow a strain or a field, and directions in which it slides are pinned. That can leave one cell's modulus a fifth too high. The moduli are Voigt's averages, an upper bound. Neighbours are counted within 0.4 Å of the sum of their covalent radii but not across four-membered rings, and their means are over the atoms. The mean bond length averages each kind of bond's median. The formation energy is from the elements' crystals and molecules, whose runs had their own cutoff and k-meshes, with no correction. The electrons' responses are plain r²SCAN's. The spectrum is of independent electrons on a finer mesh, with the empty bands raised by HSE06's shift. Tauc's line is fitted where α is 100,000 to 400,000 per cm. The index is at 1550 nm, from that spectrum alone. The index leaves out the defects' absorption, below the Tauc gap or under 0.25 eV in r²SCAN. A nearly gapless cell's index can be a fifth from the others'.", "check_against_measurements": {"summary": "Against measurements on chalcogenide films and glasses, this method's mean error, and its root-mean-square error in a change, were: density 3% low and 4% (32 cases, and 1 with no value); Young's modulus 14% low and 20% (32 cases); index 7% high and 11% (18 cases); dielectric constant κ 4% high and 24% (8 cases, and 2 with no value); Tauc gap 22% low and 29% (27 cases). Over amorphous materials of all sorts, they were 1% high and 2% for 50 bond lengths, and 1% high and 13% for 53 coordination numbers. Between like materials the Tauc gap did no better than predicting no change. There were too few cases to judge dielectric constant κ. No formation energy or thermal conductivity was compared.", "properties": {"density": {"bar": "met", "least_change_taken_as_resolved": "10%"}, "Young's modulus": {"bar": "missed, with an error in a change of 20%, against a bar of 13% and 44% for predicting no change", "least_change_taken_as_resolved": "22%"}, "refractive index": {"bar": "missed, with an error in a change of 11%, against a bar of 3.5% and 22% for predicting no change", "least_change_taken_as_resolved": "13%"}, "mean bond length": {"bar": "missed, with an error in a change of 2.7% among films, against a bar of 2% and 22% for predicting no change", "least_change_taken_as_resolved": "4%"}, "mean coordination number": {"bar": "missed, with an error in a change of 13% (15% among films), against a bar of 10% and 69% for predicting no change", "least_change_taken_as_resolved": "17%"}}, "failed": {"Tauc gap, between like materials": "an error in a change of 29%, against a bar of 9% and 24% for predicting no change"}}, "atoms_in_the_cell": {"Ge": 26, "Se": 69, "Te": 5}, "density_g_per_cm3": 4.211, "youngs_modulus_gpa": 12.071, "mean_coordination": 2.52, "mean_bond_length_angstrom": 2.394, "formation_energy_ev_per_atom": -0.145, "static_dielectric_constant": 8.364, "refractive_index": 2.482, "tauc_gap_ev": 1.807, "bulk_modulus_gpa": 10.943, "shear_modulus_gpa": 4.586, "electronic_dielectric_constant": 6.095, "hse06_gap_between_levels_at_gamma_ev": 1.252, "failures": [], "structure_from_the_learned_potential": {"cubic_cell_side_angstrom": 14.657, "positions_angstrom": {"Ge": [[6.806, 1.928, 5.668], [14.15, 7.688, 12.535], [9.796, 0.202, 4.568], [11.076, 6.877, 4.773], [0.551, 12.197, 1.796], [13.871, 11.334, 12.096], [4.974, 9.524, 4.185], [6.083, 7.85, 12.004], [7.989, 9.069, 9.883], [4.964, 1.721, 2.91], [12.653, 4.563, 3.597], [9.923, 10.385, 7.831], [3.664, 4.688, 11.687], [4.382, 13.234, 10.455], [12.229, 13.464, 2.669], [11.825, 4.805, 14.644], [2.95, 2.962, 0.488], [4.658, 3.547, 8.374], [3.791, 11.526, 1.936], [1.385, 13.18, 10.054], [11.525, 1.118, 10.914], [9.466, 2.328, 13.057], [7.186, 14.263, 12.299], [10.657, 13.124, 12.471], [4.483, 6.962, 6.435], [0.386, 4.226, 13.005]], "Se": [[3.39, 9.266, 2.449], [0.541, 0.196, 6.886], [2.938, 11.381, 10.242], [6.07, 7.852, 14.381], [5.893, 7.41, 4.61], [5.392, 1.476, 7.485], [5.875, 5.436, 7.641], [1.482, 4.018, 10.925], [13.452, 10.714, 9.776], [3.153, 2.452, 4.242], [6.269, 10.071, 11.149], [8.407, 8.054, 0.152], [14.131, 7.17, 10.196], [6.12, 0.149, 4.24], [13.486, 3.601, 7.033], [7.445, 0.197, 10.018], [2.329, 12.251, 0.252], [13.036, 6.896, 3.408], [8.501, 12.425, 13.026], [11.6, 7.323, 7.044], [11.862, 9.625, 6.668], [1.157, 12.12, 4.101], [9.779, 12.727, 7.342], [6.352, 12.945, 9.164], [13.501, 1.976, 9.935], [9.082, 1.551, 6.357], [12.853, 3.379, 1.569], [12.581, 11.234, 3.488], [10.089, 13.455, 1.578], [6.038, 11.703, 1.268], [2.872, 0.342, 9.881], [9.343, 12.545, 4.997], [10.134, 10.062, 10.176], [7.884, 9.207, 7.506], [7.964, 6.909, 10.886], [4.201, 4.62, 13.993], [4.382, 8.855, 7.849], [0.471, 9.115, 9.393], [13.743, 10.328, 1.629], [0.626, 9.702, 13.106], [2.377, 3.357, 7.767], [3.975, 10.489, 6.149], [11.943, 11.465, 13.503], [12.714, 4.122, 12.515], [9.497, 4.316, 14.331], [11.909, 7.164, 0.425], [11.795, 7.722, 12.811], [11.394, 0.724, 13.359], [14.417, 3.584, 4.907], [7.392, 1.483, 13.743], [11.156, 13.537, 10.191], [9.678, 2.616, 10.699], [10.523, 4.565, 4.641], [12.164, 0.457, 4.413], [2.36, 6.411, 5.581], [0.758, 6.321, 14.044], [4.124, 0.916, 0.875], [6.571, 3.412, 2.435], [5.01, 13.495, 12.743], [3.395, 12.844, 3.908], [0.968, 2.217, 14.111], [6.77, 10.923, 3.382], [5.233, 3.242, 10.665], [9.136, 0.806, 2.354], [6.578, 4.112, 4.696], [13.984, 14.15, 1.262], [9.381, 8.304, 3.954], [0.185, 13.482, 12.1], [14.62, 12.858, 8.118]], "Te": [[3.757, 7.193, 11.079], [1.563, 5.761, 7.901], [12.934, 1.081, 7.509], [8.608, 6.578, 2.193], [2.565, 4.348, 2.672]]}}, "structure_relaxed_by_dft": {"cubic_cell_side_angstrom": 14.651, "positions_angstrom": {"Ge": [[6.747, 1.836, 5.644], [14.151, 7.71, 12.561], [9.747, 0.121, 4.499], [10.988, 6.869, 4.819], [0.602, 12.171, 1.8], [13.898, 11.308, 12.004], [4.995, 9.471, 4.229], [6.194, 7.798, 12.013], [8.051, 9.078, 9.864], [4.924, 1.668, 2.88], [12.468, 4.516, 3.49], [9.946, 10.419, 7.786], [3.621, 4.638, 11.715], [4.526, 13.192, 10.448], [12.293, 13.463, 2.704], [11.481, 5.021, 14.558], [2.873, 2.953, 0.537], [4.567, 3.464, 8.373], [3.849, 11.55, 2.006], [1.502, 13.04, 9.953], [11.477, 1.193, 10.997], [9.415, 2.364, 13.624], [7.183, 14.589, 12.372], [10.864, 13.267, 12.45], [4.473, 6.856, 6.409], [0.259, 4.311, 13.104]], "Se": [[3.408, 9.284, 2.495], [0.574, 0.176, 6.886], [3.109, 11.293, 10.199], [6.104, 7.787, 14.396], [5.839, 7.302, 4.545], [5.242, 1.398, 7.405], [5.843, 5.306, 7.614], [1.413, 4.019, 11.036], [13.554, 10.636, 9.685], [3.171, 2.488, 4.266], [6.351, 10.046, 11.202], [8.321, 8.312, 0.359], [14.094, 7.098, 10.236], [6.089, 0.063, 4.194], [13.549, 3.553, 6.815], [7.534, 0.331, 10.04], [2.397, 12.204, 0.267], [12.939, 6.838, 3.41], [8.643, 12.848, 13.163], [11.641, 7.358, 7.05], [11.882, 9.646, 6.62], [1.151, 12.017, 4.118], [9.804, 12.752, 7.274], [6.521, 12.996, 9.205], [13.392, 2.124, 9.859], [9.01, 1.401, 6.348], [12.312, 3.378, 1.439], [12.618, 11.192, 3.466], [10.186, 13.318, 1.588], [6.124, 11.704, 1.404], [2.946, 0.25, 9.812], [9.557, 12.409, 4.904], [10.161, 10.147, 10.13], [7.92, 9.214, 7.471], [8.081, 6.913, 10.862], [4.127, 4.604, 14.034], [4.458, 8.721, 7.865], [0.542, 8.973, 9.4], [13.773, 10.338, 1.572], [0.689, 9.715, 13.027], [2.272, 3.316, 7.789], [4.0, 10.377, 6.223], [11.889, 11.327, 13.276], [12.613, 4.269, 12.511], [9.182, 4.86, 14.01], [11.893, 7.336, 0.421], [11.799, 7.852, 12.796], [12.086, 0.515, 13.201], [14.32, 3.453, 4.651], [6.964, 1.943, 13.566], [11.148, 13.63, 10.113], [9.604, 2.573, 11.037], [10.459, 4.534, 4.748], [12.121, 0.478, 4.408], [2.308, 6.376, 5.6], [0.719, 6.382, 14.144], [3.911, 0.848, 0.918], [6.643, 3.262, 2.39], [5.088, 13.511, 12.731], [3.344, 12.862, 3.955], [0.79, 2.328, 14.286], [6.737, 11.02, 3.584], [5.157, 3.157, 10.666], [9.116, 0.656, 2.254], [6.588, 4.011, 4.633], [14.077, 14.177, 1.343], [9.26, 8.235, 4.02], [0.276, 13.427, 11.957], [0.092, 12.779, 7.995]], "Te": [[3.836, 7.152, 11.121], [1.493, 5.725, 7.924], [12.942, 1.089, 7.558], [8.782, 6.479, 2.091], [2.676, 4.409, 2.69]]}}, "run_times": ["melt and quench on a learned NEP in LAMMPS, and an anneal on PET-MAD-S 1.6, 6 runs (100 atoms): 818 to 937 s each on 4 vCPUs (AMD EPYC, Intel Xeon).", "r²SCAN+rVV10 relaxation in VASP, 6 runs (100 atoms): 392 to 1,529 s each on 16 vCPUs (AMD EPYC, Intel Xeon).", "r²SCAN response to a field in VASP, 4 runs (100 atoms): 997 to 1,492 s each on 16 vCPUs (AMD EPYC, Intel Xeon).", "r²SCAN+rVV10 force constants in VASP, 4 runs (100 atoms): 456 to 1,003 s each on 16 vCPUs (AMD EPYC, Intel Xeon).", "r²SCAN+rVV10 elastic constants in VASP, 6 runs (100 atoms): 509 to 1,298 s each on 16 vCPUs (AMD EPYC, Intel Xeon).", "HSE06 levels in VASP, 4 runs (100 atoms): 143 to 209 s each on 16 vCPUs (AMD EPYC).", "r²SCAN optical spectrum in VASP, 4 runs (100 atoms): 423 to 644 s each on 16 vCPUs (AMD EPYC, Intel Xeon)."]}